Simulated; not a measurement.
{"formula": "TlBaNbS4", "space_group": "Pnma", "property": "relaxed structure and formation energy", "method": {"name": "r²SCAN+rVV10", "program": "our DFT code"}, "notes": ["A learned potential took the relaxation's first steps, and DFT finished it. No distortion of lower symmetry was looked for, except any that an order of spins or orbitals brings, so the crystal may be unstable against one.", "The values with spin–orbit coupling rest on a further run, with no atom moved. All the others leave it out. In our tests on six compounds, our DFT code and VASP differed by 0.01 eV per atom on average in the coupling's effect on the formation energy.", "The hull is built from a list of measured and predicted phases of these elements, in the same method. Most of those were relaxed by a learned potential and then loosely by DFT, which in a few left the potential's cell as it was.", "In our tests the cohesive energies of 22 transition metals missed by 0.4 eV per atom on average, and a compound carries its elements' errors in proportion.", "Without spin–orbit coupling, which lowers free atoms of Tl, Pb, Bi and Po, the cohesive energy is too high.", "A label such as S1 counts that element's sites, in the structure's order.", "Our list of phases has no other structure of this formula, so none was compared.", "The gap in r²SCAN+rVV10 is typically 20 to 30% too narrow, by our tests."], "values": {"formation_energy_eV_per_atom": -1.408, "energy_above_hull_meV_per_atom": 0, "cohesive_energy_eV_per_atom": 4.79, "band_gap_eV": 2.35, "gap_is_direct": true, "least_direct_gap_eV": 2.35, "density_g_per_cm3": 4.68, "volume_Å3_per_atom": 28.52, "magnetic_order": "none", "formation_energy_with_spin_orbit_eV_per_atom": -1.383, "band_gap_with_spin_orbit_eV": 2.31, "least_direct_gap_with_spin_orbit_eV": 2.34, "dimensions_of_bonding": 3, "is_polar": false, "nearest_neighbours_Å": {"Nb–S": 2.25, "Ba–S": 3.17, "Tl–S": 3.25}, "neighbours": {"Tl": "8 S at 3.25 to 3.75 Å and 1 Nb at 3.73 Å [2 more S at 4.27 Å]", "Ba": "9 S at 3.17 to 3.65 Å", "Nb": "4 S (2 at 2.25, 1 at 2.27 and 1 at 2.28 Å) [NbS₄ tetrahedron]", "S1": "1 Nb at 2.27 Å, 2 Ba at 3.17 and 3.23 Å and 3 Tl (2 at 3.53 and 1 at 3.75 Å)", "S2": "1 Nb at 2.28 Å, 1 Tl at 3.25 Å and 3 Ba (1 at 3.29 and 2 at 3.65 Å)", "S3": "1 Nb at 2.25 Å, 2 Ba at 3.24 and 3.25 Å and 2 Tl at 3.26 and 3.55 Å"}, "shortest_distances_of_other_pairs_Å": {"Ba–Nb": 3.94}, "lowest_mixture_of_other_formulas": [{"formula": "Tl3NbS4", "space_group": "I-43m", "share_of_atoms": 0.381, "formation_energy_eV_per_atom": -0.772, "structure_is_from": "the Materials Project"}, {"formula": "Ba8Nb7S24", "space_group": "P2_1/c", "share_of_atoms": 0.371, "formation_energy_eV_per_atom": -1.746, "structure_is_from": "the Materials Project"}, {"formula": "Ba3Nb2S9", "space_group": "P2_1/c", "share_of_atoms": 0.2, "formation_energy_eV_per_atom": -1.677, "structure_is_by_analogy": true}, {"formula": "BaS", "space_group": "Fm-3m", "share_of_atoms": 0.048, "formation_energy_eV_per_atom": -2.448, "structure_is_from": "the Materials Project"}], "energy_above_that_mixture_meV_per_atom": -13}, "structure": {"cell": {"a": 9.243, "b": 6.935, "c": 12.459}, "sites": [["Tl", "4c", 0.1362, 0.25, 0.0706], ["Ba", "4c", 0.4739, 0.25, 0.8244], ["Nb", "4c", 0.2325, 0.25, 0.4241], ["S", "4c", 0.301, 0.25, 0.5992], ["S", "4c", 0.4865, 0.25, 0.0886], ["S", "8d", 0.1728, 0.0142, 0.8455]], "relaxed_in": "r²SCAN+rVV10", "before_relaxation": {"source": "a guess, made by putting other elements into another crystal's structure, and relaxing or resizing it with learned potentials", "space_group": "Pnma", "cell": {"a": 9.26, "b": 7.047, "c": 12.65}, "sites": [["Tl", "4c", 0.1253, 0.25, 0.0536], ["Ba", "4c", 0.4821, 0.25, 0.8222], ["Nb", "4c", 0.2285, 0.25, 0.4211], ["S", "4c", 0.3083, 0.25, 0.5914], ["S", "4c", 0.4825, 0.25, 0.0824], ["S", "8d", 0.1829, 0.0123, 0.8404]]}}, "notes_on_the_results": {"notes": ["Through its 8 S, Tl shares faces with 2 Tl, 2 Ba and 1 Nb, edges with 4 Ba and 2 Nb, and corners with 2 Tl, 3 Ba and 1 Nb. Through its 9 S, Ba shares faces with 2 Tl and 2 Ba, edges with 4 Tl, 2 Ba and 3 Nb, and corners with 3 Tl, 2 Ba and 3 Nb. Through its 4 S, Nb shares a face with 1 Tl, edges with 2 Tl and 3 Ba, and corners with 1 Tl and 3 Ba.", "The formation energy is relative to hcp Tl, bcc Ba, bcc Nb and orthorhombic S₈.", "No moments survive from a start with parallel spins.", "The band gap is direct, at Γ. The conduction bands are as low at a point near k = (0.25, 0, 0), to within 0.01 eV. Here k is in the reciprocal axes of the conventional cell."], "on_the_method": {"known_error": "On compounds with a large volume per atom in our tests, it missed measured formation enthalpies by 0.06 eV per atom and volumes by 1.7% on average. Its competing phases and elements may have used any of our builds. Put on one zero, their energies agreed within 0.13 meV per atom in nine of ten, but about one magnetic run in fifty ended in another state."}}, "run_times": {"relaxation_and_ground_state": ["The learned potential PET-MAD, first guess at the structure, which DFT may not use (28 atoms): 9 s on 4 vCPUs (Intel Xeon).", "Our DFT code, r²SCAN+rVV10 single point (28 atoms, 12 k-points, spin-polarised): 22 s on 16 vCPUs (Intel Xeon).", "Our DFT code, r²SCAN+rVV10 single point (28 atoms, 12 k-points): 25 s on 4 vCPUs (Intel Xeon).", "Our DFT code, r²SCAN+rVV10 relaxation, 2 runs (28 atoms): 10 s (12 k-points, 7 steps) and 21 s (48 k-points, 2 steps) on 16 vCPUs.", "Our DFT code, r²SCAN+rVV10 single point with band energies, 2 runs (28 atoms, 12 k-points): 12 s (bands at 45 k-points) and 12 s (bands at 12 k-points) on 16 vCPUs.", "Our DFT code, r²SCAN+rVV10+SOC single point with band energies (28 atoms, 12 k-points, bands at 13 k-points): 38 s on 16 vCPUs (Intel Xeon).", "Together these used 33 vCPU-minutes."]}}